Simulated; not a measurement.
{"formula": "In4Se3S2", "space_group": "C2/m", "property": "plasma frequency and Fermi velocity", "method": {"name": "r²SCAN+rVV10", "program": "The DFT code and BoltzTraP2 26.3.1", "known_error": "In our tests on 28 metals, its plasma frequencies missed the measured ones by 13% in the median and were mostly too high, most of all in the magnets Fe and FeSn, at 1.7 and 2.6 times the measured."}, "notes": ["BoltzTraP2 interpolated the bands from 713 irreducible k-points. The sums over the Fermi surface are at 300 K, without spin–orbit coupling. The plasma frequency is Drude's, unscreened. All electrons are taken to have one mean free path λ, which isn't calculated. Correlations that make electrons heavier are left out."], "values": {"plasma_frequency_eV": 3.7, "rms_fermi_velocity_1e5_m_per_s": 7.7, "resistivity_times_mean_free_path_1e-16_ohm_m2": 28.5, "lowest_plasma_frequency_eV": 2.41, "highest_plasma_frequency_eV": 4.74, "resistivity_times_mean_free_path_along_best_axis_1e-16_ohm_m2": 18.1, "resistivity_times_mean_free_path_along_worst_axis_1e-16_ohm_m2": 61.8}, "structure": {"cell": {"a": 13.274, "b": 3.928, "c": 9.777, "beta": 120.74}, "sites": [["In", "4i", 0.2048, 0, 0.3177], ["In", "4i", 0.3992, 0, 0.1065], ["Se", "2a", 0, 0, 0], ["Se", "4i", 0.1943, 0, 0.7908], ["S", "4i", 0.3886, 0, 0.6093]], "relaxed_in": "r²SCAN+rVV10", "starting_structure": "a calculated one from the Alexandria database"}, "ground_state": {"method": "r²SCAN+rVV10", "program": "dft", "energy_above_hull_meV_per_atom": 57, "magnetic_order": "none"}, "notes_on_the_results": {"notes": ["The plasma frequency is 4.74 eV along b, 3.59 at 7° from a and 2.41 at 7° from the normal to the ab plane, with a root mean square of 3.70.", "The resistivity times λ is 18.1 × 10⁻¹⁶ Ω m² along b, 29.4 at 5° from a and 61.8 at 5° from the normal to the ab plane, with a harmonic mean of 28.5."]}, "run_times": {"this_property": ["r²SCAN+rVV10 single point with band energies, 5 runs (9 atoms, 200 k-points): from 13 s (bands at 111 k-points) to 30 s (bands at 713 k-points) on 16 vCPUs (AMD EPYC), summing to 89 s.", "BoltzTraP2, band interpolation and Boltzmann transport, 3 runs (9 atoms, 3 bands): from 4 s (111 irreducible k-points) to 6 s (713 irreducible k-points) on 4 vCPUs (AMD EPYC), summing to 14 s.", "Together these used 25 vCPU-minutes."]}}